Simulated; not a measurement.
{"formula": "CrTa2O5N", "space_group": "Pc", "property": "Bader charges", "method": {"name": "r²SCAN+U (U = 1 eV on Cr), with Bader's analysis of the density", "program": "our DFT code", "known_error": "In our tests on over 100 crystals, our DFT code's and VASP's mean charges of an element differed by 0.01 e in the median, and by about 0.3 e at most, in perchlorates, where our DFT code's match a calculation with all the electrons."}, "notes": ["A Bader charge is not an oxidation state: in a salt it's usually smaller, and in an alloy it also counts how the atoms share the space.", "Our own script averages the atoms' charges, and gives any maximum of the density on a bond between two like atoms of a non-metal or metalloid to those atoms.", "The values leave out spin–orbit coupling.", "The remaining notes are on the crystal's structure and ground state.", "In our tests on oxides, the gap in r²SCAN with a U missed measured ones by 0.5 eV on average, and was about as often too wide as too narrow.", "r²SCAN+U can choose the wrong magnetic order, or give one to a crystal that really has none."], "structure": {"cell": {"a": 4.708, "b": 4.713, "c": 10.259, "beta": 117.1}, "sites": [["Cr", "2a", 0, 0.2506, 0], ["Ta", "2a", 0.3166, 0.2376, 0.3216], ["Ta", "2a", 0.6824, 0.2451, 0.6639], ["O", "2a", 0.0264, 0.4506, 0.8314], ["O", "2a", 0.3038, 0.0595, 0.4997], ["O", "2a", 0.3647, 0.4447, 0.1684], ["O", "2a", 0.6342, 0.0583, 0.8324], ["O", "2a", 0.6968, 0.4501, 0.5016], ["N", "2a", 0.9681, 0.0516, 0.1653]], "relaxed_in": "r²SCAN+U (U = 1 eV on Cr)", "starting_structure": "a calculated one from the Alexandria database"}, "values": {"mean_charges_e": {"Cr": 1.89, "Ta": 2.96, "O": -1.27, "N": -1.49}, "mean_basin_volumes_Å3": {"Cr": 7.9, "Ta": 9.2, "O": 12.4, "N": 13.1}}, "ground_state": {"method": "r²SCAN+U", "program": "our DFT code", "energy_above_hull_meV_per_atom": 48, "magnetic_order": "antiferromagnetic"}, "notes_on_the_results": {"notes": ["The remaining notes are on the crystal's structure and ground state.", "Another structure of this formula, one from the Materials Project in space group Pmn2_1, lies 6 meV per atom below the crystal."]}, "run_times": {"this_property": ["Our DFT code, r²SCAN+U single point with Bader charges (36 atoms, 96 k-points, spin-polarised): 2.3 min on 16 vCPUs (Intel Xeon)."]}}